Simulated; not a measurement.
{"formula": "NiIr2O6", "space_group": "P4_2/mnm", "property": "band gap", "method": {"name": "HSE06, without phonons or spin–orbit coupling", "program": "dft", "known_error": "In our tests on 44 magnetic insulators of 3d metals, HSE06 missed the measured gap, mostly an edge of absorption, by 0.7 eV on average, and was usually too wide."}, "notes": ["The least direct gap is taken within one spin.", "HSE06's band edges were sought on its k-mesh, at points where the ground state's bands lie at or near their edges, and where its own levels pointed to a narrower gap. So a place that symmetry doesn't fix is usually taken from those bands, and is only rough.", "HSE06 with spin–orbit coupling isn't set up here for magnets.", "Spin–orbit coupling, which is left out, may change this gap.", "An atomic sphere holds only a third to three quarters of a 4d or 5d ion's spin.", "Coordinates of k are in the reciprocal axes of the conventional cell.", "The remaining notes are on the crystal's structure and ground state.", "r²SCAN+U can choose the wrong magnetic order, or give one to a crystal that really has none."], "caution": "Some of these results are doubtful; see the notes after them.", "structure": {"cell": {"a": 4.478, "c": 9.306}, "sites": [["Ni", "2a", 0, 0, 0], ["Ir", "4e", 0, 0, 0.3321], ["O", "4f", 0.3109, 0.3109, 0], ["O", "8j", 0.3031, 0.3031, 0.3312]], "relaxed_in": "r²SCAN+U (U = 2.4 eV on Ni)", "starting_structure": "a guess, made by putting other elements into another crystal's structure, and relaxing or resizing it with learned potentials"}, "values": {"band_gap_eV": 0.55, "gap_type": "between opposite spins", "valence_top_at": "near k = (0.5, 0.27, 0.5)", "conduction_bottom_at": "M", "least_direct_gap_eV": 0.75, "least_direct_gap_at": "near k = (0.5, 0.36, 0.48)", "band_gap_with_spin_orbit_eV": null, "sizes_of_the_largest_moments_within_atomic_spheres_μB": {"Ni": 1.67, "Ir": 0.72}}, "ground_state": {"method": "r²SCAN+U", "program": "dft", "energy_above_hull_meV_per_atom": 0, "band_gap_eV": 0.0, "band_gap_with_spin_orbit_eV": 0.0, "magnetic_order": "ferrimagnetic"}, "notes_on_the_results": {"notes": ["The valence top is in the majority spin, and the conduction bottom in the other.", "HSE06 can hold up moments and open a false gap in a compound of a 4d or 5d metal that is really a metal, as many ruthenates and molybdates are.", "The structure was relaxed as a metal's, since r²SCAN+U leaves it no gap.", "The remaining notes are on the crystal's structure and ground state.", "The crystal comes out as a metal with its U, which suits insulators: a U favours moments, and an order of charges or orbitals that would open a gap can be missed.", "Spin–orbit coupling takes the ground state's density of states at the Fermi level from 0.29 to 0.39 per eV per atom."]}, "run_times": {"this_property": ["HSE06 single point with band energies, 7 runs (18 atoms, 72 k-points, spin-polarised): from 90 s (bands at 3 k-points) to 1.8 min (bands at 10 k-points) on 16 vCPUs (AMD EPYC), summing to 12 min.", "PBEsol+U single point, 6 runs (18 atoms, 16 k-points, spin-polarised): 9 to 13 s each on 4 vCPUs (AMD EPYC), summing to 60 s.", "PBEsol+U search for the lowest filling of the orbitals (18 atoms, 16 k-points, spin-polarised, light settings): 20 s on 4 vCPUs (AMD EPYC).", "Together these used 3.2 vCPU-hours."]}}